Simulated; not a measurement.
{"formula": "Hf4Fe3Cu", "space_group": "P4/mmm", "property": "relaxed structure and formation energy", "method": {"name": "r²SCAN", "program": "our DFT code", "known_error": "On magnetic metals in our tests, it missed measured formation enthalpies by 0.08 eV per atom and volumes by 2% on average. Its competing phases and elements may have used any of our builds. Put on one zero, their energies agreed within 0.13 meV per atom in nine of ten, but about one magnetic run in fifty ended in another state."}, "notes": ["A learned potential took the relaxation's first steps, and DFT finished it. No distortion of lower symmetry was looked for, except any that an order of spins or orbitals brings, so the crystal may be unstable against one.", "The values with spin–orbit coupling rest on a further run, with no atom moved and the spins started along c. All the others leave it out. In our tests on six compounds, our DFT code and VASP differed by 0.01 eV per atom on average in the coupling's effect on the formation energy.", "The hull is built from a list of measured and predicted phases of these elements, in the same method. Most of those were relaxed by a learned potential and then loosely by DFT, which in a few left the potential's cell as it was.", "In our tests the cohesive energies of 22 transition metals missed by 0.4 eV per atom on average, and a compound carries its elements' errors in proportion.", "The states at the Fermi level are averaged over about 0.1 eV.", "A label such as Hf1 counts that element's sites, in the structure's order.", "The formation energy is relative to hcp Hf, ferromagnetic bcc Fe and fcc Cu.", "Our list of phases has no other structure of this formula, so none was compared.", "r²SCAN puts the magnetic metals Cr, Fe and Co too low in energy beside many of their compounds, so one that has been made can seem unstable, most of all where that element is among its competing phases. In our tests, the formation energies of CoSb, Co₂P, Zr₂Co, HfCo₂, FeGe, FeSi and Cr₃Si lay about 0.1 to 0.2 eV per atom above measured ones, but those of Pt's alloys with Cr or Fe (CrPt₃, FePt, FePt₃ and Fe₃Pt) lay about as far below.", "r²SCAN can give a metal moments that are too large, or that the real one lacks, and can choose the wrong order."], "caution": "Some of these results are doubtful; see the notes after them.", "values": {"formation_energy_eV_per_atom": -0.131, "energy_above_hull_meV_per_atom": 71, "cohesive_energy_eV_per_atom": 5.55, "band_gap_eV": 0.0, "states_at_fermi_level_per_eV_per_atom": 0.55, "unenhanced_sommerfeld_coefficient_mJ_per_K2_per_mol_of_atoms": 1.29, "density_g_per_cm3": 12.35, "volume_Å3_per_atom": 15.88, "magnetic_order": "ferrimagnetic", "kind_of_order_is_decided_in_this_method": false, "net_moment_μB_per_formula_unit": 0.52, "formation_energy_with_spin_orbit_eV_per_atom": -0.141, "band_gap_with_spin_orbit_eV": 0.0, "states_at_fermi_level_with_spin_orbit_per_eV_per_atom": 0.55, "dimensions_of_bonding": 3, "is_polar": false, "nearest_neighbours_Å": {"Hf–Fe": 2.7, "Hf–Cu": 2.8}, "neighbours": {"Hf1": "8 Fe (4 at 2.72 and 4 at 2.75 Å) and 6 Hf (2 at 3.10 and 4 at 3.17 Å)", "Hf2": "4 Fe at 2.70 Å, 4 Cu at 2.80 Å and 6 Hf (1 at 3.10, 4 at 3.17 and 1 at 3.38 Å)", "Fe1": "8 Hf at 2.72 Å and 6 Fe (2 at 3.15 and 4 at 3.17 Å)", "Fe2": "8 Hf (4 at 2.70 and 4 at 2.75 Å), 5 Fe (1 at 3.15 and 4 at 3.17 Å) and 1 Cu at 3.19 Å", "Cu": "8 Hf at 2.80 Å, 4 Cu at 3.17 Å and 2 Fe at 3.19 Å"}, "lowest_mixture_of_other_formulas": [{"formula": "HfFe2", "space_group": "Fd-3m", "share_of_atoms": 0.562, "formation_energy_eV_per_atom": -0.256, "structure_is_from": "the Materials Project"}, {"formula": "Hf2Cu", "space_group": "I4/mmm", "share_of_atoms": 0.375, "formation_energy_eV_per_atom": -0.153, "structure_is_from": "the Materials Project"}, {"formula": "Hf", "share_of_atoms": 0.062}], "energy_above_that_mixture_meV_per_atom": 71}, "structure": {"cell": {"a": 3.167, "c": 12.668}, "sites": [["Hf", "2g", 0, 0, 0.1223], ["Hf", "2g", 0, 0, 0.3668], ["Fe", "1c", 0.5, 0.5, 0], ["Fe", "2h", 0.5, 0.5, 0.2484], ["Cu", "1d", 0.5, 0.5, 0.5]], "relaxed_in": "r²SCAN", "before_relaxation": {"source": "a calculated one from the Alexandria database", "space_group": "P4/mmm", "cell": {"a": 3.135, "c": 12.892}, "sites": [["Hf", "2g", 0, 0, 0.1221], ["Hf", "2g", 0, 0, 0.366], ["Fe", "1c", 0.5, 0.5, 0], ["Fe", "2h", 0.5, 0.5, 0.2452], ["Cu", "1d", 0.5, 0.5, 0.5]]}}, "notes_on_the_results": {"notes": ["The relaxed crystal is itself among the listed phases, one from Alexandria.", "The magnetic order is undecided, since the lowest states are too close to rank with confidence."]}, "run_times": {"relaxation_and_ground_state": ["The learned potential PET-OMat, first guess at the structure, which DFT may not use (8 atoms): 10 s on 4 vCPUs (Intel Xeon).", "Our DFT code, r²SCAN single point, 6 runs (spin-polarised): from 42 s (8 atoms, 288 k-points, light settings) to 2.9 min (16 atoms, 200 k-points, light settings) on 4 vCPUs, summing to 11 min.", "Our DFT code, r²SCAN single point (16 atoms, 200 k-points, spin-polarised, light settings): 3.9 min on 32 vCPUs (AMD EPYC).", "Our DFT code, r²SCAN relaxation, 9 runs: from 18 s (8 atoms, 288 k-points, 5 steps) to 7.8 min (16 atoms, 144 k-points, spin-polarised, 8 steps) on 4 vCPUs, summing to 24 min.", "Our DFT code, r²SCAN relaxation (16 atoms, 144 k-points, spin-polarised, 6 steps): 6 s on one H100 GPU.", "Our DFT code, r²SCAN relaxation, 4 runs (spin-polarised): from 43 s (8 atoms, 256 k-points, 9 steps) to 87 s (16 atoms, 144 k-points, 6 steps) on 16 vCPUs, summing to 4.6 min.", "Our DFT code, r²SCAN single point, 22 runs: from 11 s (8 atoms, 288 k-points, spin-polarised, light settings) to 2.6 min (16 atoms, 392 k-points, spin-polarised) on 4 vCPUs, summing to 23 min.", "Our DFT code, r²SCAN single point, with its SCF unconverged (16 atoms, 200 k-points, spin-polarised, light settings): 8.7 min on 4 vCPUs (AMD EPYC 9R45).", "Our DFT code, r²SCAN relaxation, 2 runs (16 atoms, 144 k-points, spin-polarised, 6 steps): 8.1 to 9.8 min each on 4 vCPUs (Intel Xeon 6975P-C).", "Our DFT code, r²SCAN single point with band energies (8 atoms, 784 k-points, bands at 198 k-points, spin-polarised): 2.0 min on 4 vCPUs (Intel Xeon).", "Our DFT code, r²SCAN single point with density of states (8 atoms, 243 k-points, 1,944-point k-mesh for the density of states, spin-polarised): 42 s on 4 vCPUs (Intel Xeon Platinum 8488C).", "Our DFT code, r²SCAN+SOC single point with density of states (8 atoms, 243 k-points, 1,944-point k-mesh for the density of states): 2.9 min on 16 vCPUs (AMD EPYC).", "Together these used 9.9 vCPU-hours and 6 s of an H100."]}}